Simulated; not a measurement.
{"formula": "TaSb3O8", "space_group": "P1", "property": "Mössbauer parameters", "of": {"nucleus": "121Sb"}, "method": {"name": "r²SCAN", "program": "dft", "known_error": "In our tests its isomer shifts missed 16 measured ones by 0.5 mm/s on average, and its quadrupole couplings missed 83 measured ones of various elements, three of them Sb's, by 10% in the median."}, "notes": ["The parameters are for atoms at rest. Velocities are for the γ ray of 37.13 keV. The coupling is eQVzz, for the ground level's tabulated quadrupole moment Q of −543 mb (Stone, IAEA, INDC(NDS)-0833, 2021). A site's number counts its element's sites in the structure's order.", "The isomer shift is against InSb, from the density at the nucleus by a straight line that is fitted to the measured shifts of 16 sites. In our tests that line put InSb itself at +0.47 mm/s, and not at zero. How well it ranks similar crystals hasn't been tested.", "Spin–orbit coupling is left out, which can move the gradients at and beside Ta and Sb. In our tests it moved some heavy elements' by next to nothing, and Bi's in Bi₂Se₃ by over half.", "The remaining notes are on the crystal's structure and ground state.", "The gap in r²SCAN is typically 20 to 30% too narrow, by our tests."], "structure": {"cell": {"a": 4.895, "b": 5.504, "c": 23.723, "alpha": 89.99, "beta": 90, "gamma": 90.07}, "sites": [["Ta", "1a", 0, 0, 0], ["Ta", "1a", -0.0015, 0.2592, 0.75], ["Ta", "1a", 0.0022, 0.2639, 0.2501], ["Ta", "1a", 0.508, 0.7591, 0.7502], ["Sb", "1a", 0.0024, 0.0033, 0.5001], ["Sb", "1a", 0.0441, 0.608, 0.3758], ["Sb", "1a", 0.0504, 0.6097, 0.8756], ["Sb", "1a", 0.4554, 0.1095, 0.8755], ["Sb", "1a", 0.4578, 0.1121, 0.3759], ["Sb", "1a", 0.4975, 0.5001, 0.0014], ["Sb", "1a", 0.5018, 0.5033, 0.5003], ["Sb", "1a", 0.5045, 0.7639, 0.2517], ["Sb", "1a", 0.5463, 0.1541, 0.6253], ["Sb", "1a", 0.5462, 0.1522, 0.1258], ["Sb", "1a", 0.9552, 0.6551, 0.1261], ["Sb", "1a", 0.9588, 0.6551, 0.6251], ["O", "1a", 0.1612, 0.9543, 0.4236], ["O", "1a", 0.164, 0.9526, 0.9242], ["O", "1a", 0.1703, 0.2863, 0.8295], ["O", "1a", 0.1684, 0.2859, 0.3299], ["O", "1a", 0.2055, 0.7149, 0.5292], ["O", "1a", 0.2113, 0.7143, 0.029], ["O", "1a", 0.2185, 0.9922, 0.2271], ["O", "1a", 0.2251, 0.0032, 0.7259], ["O", "1a", 0.2808, 0.5032, 0.7259], ["O", "1a", 0.2851, 0.4937, 0.2255], ["O", "1a", 0.2934, 0.213, 0.0278], ["O", "1a", 0.2984, 0.2148, 0.5292], ["O", "1a", 0.3348, 0.7864, 0.8291], ["O", "1a", 0.3351, 0.7849, 0.3304], ["O", "1a", 0.3422, 0.4539, 0.4239], ["O", "1a", 0.3414, 0.4514, 0.9237], ["O", "1a", 0.6631, 0.8127, 0.1742], ["O", "1a", 0.6636, 0.4827, 0.5795], ["O", "1a", 0.6652, 0.4799, 0.0802], ["O", "1a", 0.6706, 0.8157, 0.6737], ["O", "1a", 0.7099, 0.05, 0.2781], ["O", "1a", 0.7092, 0.7834, 0.4735], ["O", "1a", 0.7105, 0.0591, 0.778], ["O", "1a", 0.7157, 0.7715, 0.9755], ["O", "1a", 0.7848, 0.2726, 0.9772], ["O", "1a", 0.7946, 0.2834, 0.4736], ["O", "1a", 0.7895, 0.5488, 0.2793], ["O", "1a", 0.7954, 0.5588, 0.7779], ["O", "1a", 0.8358, 0.9791, 0.0801], ["O", "1a", 0.8348, 0.3153, 0.6738], ["O", "1a", 0.8408, 0.9826, 0.5794], ["O", "1a", 0.837, 0.3114, 0.1743]], "relaxed_in": "r²SCAN", "starting_structure": "a calculated one from the Materials Project"}, "values": {"sites": {"Sb1": {"isomer_shift_mm_per_s": 8.31, "quadrupole_coupling_mm_per_s": -3.59, "Vzz_1e21_V_per_m2": 8.2, "asymmetry": 0.31, "Vzz_axis": "towards a neighbouring O"}, "Sb2": {"isomer_shift_mm_per_s": -6.13, "quadrupole_coupling_mm_per_s": 14.15, "Vzz_1e21_V_per_m2": -32.3, "asymmetry": 0.2, "Vzz_axis": "at 44° to its shortest bond (to O)"}, "Sb3": {"isomer_shift_mm_per_s": -5.62, "quadrupole_coupling_mm_per_s": 14.77, "Vzz_1e21_V_per_m2": -33.7, "asymmetry": 0.31, "Vzz_axis": "at 46° to its shortest bond (to O)"}, "Sb4": {"isomer_shift_mm_per_s": -5.62, "quadrupole_coupling_mm_per_s": 14.7, "Vzz_1e21_V_per_m2": -33.5, "asymmetry": 0.26, "Vzz_axis": "at 44° to its shortest bond (to O)"}, "Sb5": {"isomer_shift_mm_per_s": -6.02, "quadrupole_coupling_mm_per_s": 14.36, "Vzz_1e21_V_per_m2": -32.8, "asymmetry": 0.23, "Vzz_axis": "at 44° to its shortest bond (to O)"}, "Sb6": {"isomer_shift_mm_per_s": 8.6, "quadrupole_coupling_mm_per_s": -5.51, "Vzz_1e21_V_per_m2": 12.6, "asymmetry": 0.16, "Vzz_axis": "towards a neighbouring O"}, "Sb7": {"isomer_shift_mm_per_s": 8.32, "quadrupole_coupling_mm_per_s": -3.5, "Vzz_1e21_V_per_m2": 7.98, "asymmetry": 0.37, "Vzz_axis": "towards a neighbouring O"}, "Sb8": {"isomer_shift_mm_per_s": 8.6, "quadrupole_coupling_mm_per_s": -5.5, "Vzz_1e21_V_per_m2": 12.5, "asymmetry": 0.16, "Vzz_axis": "towards a neighbouring O"}, "Sb9": {"isomer_shift_mm_per_s": -5.9, "quadrupole_coupling_mm_per_s": 14.23, "Vzz_1e21_V_per_m2": -32.5, "asymmetry": 0.24, "Vzz_axis": "at 46° to its shortest bond (to O)"}, "Sb10": {"isomer_shift_mm_per_s": -5.71, "quadrupole_coupling_mm_per_s": 14.62, "Vzz_1e21_V_per_m2": -33.3, "asymmetry": 0.24, "Vzz_axis": "at 44° to its shortest bond (to O)"}, "Sb11": {"isomer_shift_mm_per_s": -5.84, "quadrupole_coupling_mm_per_s": 14.47, "Vzz_1e21_V_per_m2": -33.0, "asymmetry": 0.27, "Vzz_axis": "at 46° to its shortest bond (to O)"}, "Sb12": {"isomer_shift_mm_per_s": -5.9, "quadrupole_coupling_mm_per_s": 14.25, "Vzz_1e21_V_per_m2": -32.5, "asymmetry": 0.24, "Vzz_axis": "at 46° to its shortest bond (to O)"}}, "mean_isomer_shift_mm_per_s": -1.08}, "ground_state": {"method": "r²SCAN", "program": "dft", "energy_above_hull_meV_per_atom": 1, "magnetic_order": "none"}, "notes_on_the_results": {"notes": ["By Löwdin's projections, Sb10's valence shell holds 1.75 s and 1.78 p electrons, of which the p orbital along the axis of Vzz holds 0.78 electrons, and the two across it 0.50 each on average; Sb3's valence shell holds 1.75 s and 1.78 p electrons, of which the p orbital along the axis of Vzz holds 0.78 electrons, and the two across it 0.50 each on average; Sb4's valence shell holds 1.75 s and 1.78 p electrons, of which the p orbital along the axis of Vzz holds 0.78 electrons, and the two across it 0.50 each on average. These counts move charge from anions to cations, so they compare only between sites with like neighbours, and to about 0.03 electron. In our tests such counts followed large changes of a gradient, but not always those of about 10%. In a few test crystals an s electron was worth about −19 mm/s of shift, and a p electron +1."]}, "run_times": {"this_property": ["r²SCAN single point with electric field gradients (48 atoms, 60 k-points): 86 s on 16 vCPUs (Intel Xeon).", "r²SCAN single point (48 atoms, 60 k-points): 1.7 min on 16 vCPUs (Intel Xeon).", "Together these used 50 vCPU-minutes."]}}